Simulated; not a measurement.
{"formula": "RbMnIBr2", "space_group": "P2_1/m", "property": "relaxed structure and formation energy", "method": {"name": "r²SCAN+U+rVV10 (U = 1.7 eV on Mn)", "program": "dft", "known_error": "On oxides and halides with a U in our tests, it missed measured formation enthalpies by 0.03 eV per atom and volumes by 2% on average. Its competing phases and elements may have used any of our builds. Put on one zero, their energies agreed within 0.13 meV per atom in nine of ten, but about one magnetic run in fifty ended in another state."}, "notes": ["A learned potential took the relaxation's first steps, and DFT finished it. No distortion of lower symmetry was looked for, except any that an order of spins or orbitals brings, so the crystal may be unstable against one.", "The values with spin–orbit coupling rest on a further run, with no atom moved and the spins started along c. All the others leave it out.", "The hull is built from a list of measured and predicted phases of these elements, in the same method. Most of those were relaxed by a learned potential and then loosely by DFT, which in a few left the potential's cell as it was.", "The energies of the metals with a U, and of O₂, F₂ and Cl₂, each have a shift that is fitted to measured formation enthalpies.", "A label such as Br1 counts that element's sites, in the structure's order.", "The formation energy is relative to bcc Rb, Mn's fitted energy, solid I₂ and solid Br₂.", "Our list of phases has no other structure of this formula, so none was compared.", "Its gap is called direct or indirect in the zone of the magnetic cell, which is twice as large as the crystal's primitive cell and folds its bands.", "In our tests on five chlorides and bromides, the gap in r²SCAN with a U was up to 1.5 eV too narrow.", "With spin–orbit coupling a gap in r²SCAN+U+rVV10 is usually too narrow, so it needn't be nearer the real one than the gap without.", "r²SCAN+U+rVV10 can choose the wrong magnetic order, or give one to a crystal that really has none."], "caution": "Some of these results are doubtful; see the notes after them.", "values": {"formation_energy_eV_per_atom": -1.401, "energy_above_hull_meV_per_atom": 55, "band_gap_eV": 3.96, "gap_is_direct": true, "least_direct_gap_eV": 3.96, "density_g_per_cm3": 3.99, "volume_Å3_per_atom": 35.52, "magnetic_order": "antiferromagnetic", "kind_of_order_is_decided_in_this_method": true, "net_moment_μB_per_formula_unit": 0.0, "formation_energy_with_spin_orbit_eV_per_atom": -1.393, "band_gap_with_spin_orbit_eV": 3.8, "dimensions_of_bonding": 3, "is_polar": false, "nearest_neighbours_Å": {"Mn–Br": 2.47, "Mn–I": 2.69, "Rb–Br": 3.45}, "neighbours": {"Rb": "4 Br (2 at 3.45, 1 at 3.49 and 1 at 3.71 Å) and 4 I (2 at 3.63, 1 at 3.77 and 1 at 3.89 Å) [RbBr₄I₄ cube]", "Mn": "4 Br (1 at 2.47, 1 at 2.56 and 2 at 2.91 Å) and 1 I at 2.69 Å [MnBr₄I trigonal bipyramid]", "I": "1 Mn at 2.69 Å and 4 Rb (2 at 3.63, 1 at 3.77 and 1 at 3.89 Å)", "Br1": "3 Mn (1 at 2.56 and 2 at 2.91 Å) and 1 Rb at 3.49 Å", "Br2": "1 Mn at 2.47 Å and 3 Rb (2 at 3.45 and 1 at 3.71 Å)"}, "lowest_mixture_of_other_formulas": [{"formula": "RbMnBr3", "space_group": "Pnma", "share_of_atoms": 0.667, "formation_energy_eV_per_atom": -1.585, "structure_is_by_analogy": true}, {"formula": "Rb2MnI4", "space_group": "P2_1", "share_of_atoms": 0.233, "formation_energy_eV_per_atom": -1.347, "structure_is_by_analogy": true}, {"formula": "MnI2", "space_group": "P-3m1", "share_of_atoms": 0.1, "formation_energy_eV_per_atom": -0.848, "structure_is_from": "the Materials Project"}], "energy_above_that_mixture_meV_per_atom": 55}, "structure": {"cell": {"a": 8.097, "b": 5.777, "c": 7.654, "beta": 82.78}, "sites": [["Rb", "2e", 0.1086, 0.25, 0.2991], ["Mn", "2e", 0.4643, 0.25, 0.8201], ["I", "2e", 0.1339, 0.25, 0.8036], ["Br", "2e", 0.5312, 0.25, 0.1387], ["Br", "2e", 0.7003, 0.25, 0.5813]], "relaxed_in": "r²SCAN+U+rVV10 (U = 1.7 eV on Mn)", "before_relaxation": {"source": "a calculated one from the Alexandria database", "space_group": "P2_1/m", "cell": {"a": 8.44, "b": 5.863, "c": 9.311, "beta": 105.94}, "sites": [["Rb", "2e", 0.2098, 0.25, 0.35], ["Mn", "2e", 0.4189, 0.25, 0.8462], ["I", "2e", 0.0921, 0.25, 0.7276], ["Br", "2e", 0.5483, 0.25, 0.1252], ["Br", "2e", 0.5767, 0.25, 0.6583]]}}, "notes_on_the_results": {"notes": ["The crystal's relaxation moved far from the starting structure.", "Through its 1 I and 4 Br, Mn shares edges with 2 Mn, and corners with 2 Mn (Mn–Br–Mn 167°). That count leaves out Rb.", "Occupations of the d shells' natural orbitals, out of 1 for each spin, with U = 1.7 eV on Mn: Mn, majority 1.00 × 4, 0.99 and minority 0.09, 0.07 × 2, 0.03, 0.02."]}, "run_times": {"relaxation_and_ground_state": ["The learned potential PET-OMat, first guess at the structure, which DFT may not use (10 atoms): 9 s on 4 vCPUs (AMD EPYC).", "r²SCAN+U+rVV10 single point, 9 runs (spin-polarised): from 17 s (20 atoms, 8 k-points, light settings) to 32 s (10 atoms, 24 k-points) on 4 vCPUs (Intel Xeon), summing to 3.4 min.", "r²SCAN+U+rVV10 single point, 9 runs (spin-polarised, light settings): from 8 s (20 atoms, 8 k-points) to 19 s (20 atoms, 24 k-points) on 16 vCPUs (Intel Xeon), summing to 1.9 min.", "r²SCAN+U+rVV10 relaxation, 5 runs (spin-polarised): from 10 s (10 atoms, 24 k-points, 2 steps) to 47 s (20 atoms, 60 k-points, 4 steps) on 16 vCPUs, summing to 2.4 min.", "r²SCAN+U+rVV10 single point with band energies, 3 runs (20 atoms, spin-polarised): from 10 s (8 k-points, bands at 12 k-points) to 2.5 min (60 k-points, bands at 94 k-points) on 16 vCPUs (Intel Xeon), summing to 3.1 min.", "r²SCAN+U+rVV10+SOC single point with band energies, 2 runs (20 atoms, 8 k-points): 60 s (bands at 12 k-points) and 88 s (with a search for the band edges over many further k-points) on 16 vCPUs.", "Together these used 2.9 vCPU-hours."]}}